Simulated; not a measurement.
{"series": "Core levels after adsorption of SiMe2(NMe2)2 on monoclinic HfO₂(001)", "what_changes": "how the surface is ended", "about": "These values are gathered from the members' own records, and the series may have further members that aren't given here. A pair of members is compared in the methods that have both. The methods disagree on it if two put it in opposite orders, each by more than any stated margin, and it's otherwise too close to tell if one is within that margin. Signs are counted likewise. A percentage is null where the mean size is within the margin. Agreement between methods doesn't show that they're right.", "quantities": [{"quantity": "Si 2p3/2 binding energy from the clean face's vacuum level, in eV", "methods_and_checks": ["Plane-wave PAW DFT in VASP 6.6.1, as the difference of total energies with and without a core hole, corrected on a surface for the hole's periodic images. Each functional takes the same structure, which r²SCAN+rVV10 in our DFT code relaxed, mostly from a learned potential's proposal. Each element's binding energies are tied to one measured line, so the functionals' agreement on their size shows little, and it's their changes between members that test them. The runs have a frozen core, and on our test molecules r²SCAN's 2p shifts of Al, Si, P and S were on average 6 to 7% larger than all-electron PySCF's, by up to 0.6 eV, and some metals' were off by as large a share or more. A small shift whose initial- and final-state parts nearly cancel can be off by a larger one. A member with unlike atoms of an element gives the sort that its note names. Unless the quantity names an element, that atom can be of another element from one member to the next, as the one that binds comes first. Outside metals each face has its own zero, its vacuum level, so a change of binding energy between faces includes that of their potentials, and spectra wouldn't show it as it stands. Members can differ in their site and coverage, and their own records have the known errors."], "members": [{"member": "bare monoclinic HfO₂(001)", "note": "2p3/2 of Si in SiMe2(NMe2)2, bonded to 2 N and 2 C; its sort is unchecked against measurements", "r²SCAN": 106.78, "HSE06": 106.83, "PBEsol": 106.71}, {"member": "fluorinated monoclinic HfO₂(001), with 7.6 bridging F per nm²", "note": "2p3/2 of Si in SiMe2(NMe2)2, bonded to 2 N and 2 C; its sort is unchecked against measurements", "r²SCAN": 106.67, "HSE06": 106.73, "PBEsol": 106.6}], "agreement": {"margin": 0.1, "all methods": {"on_each_member's_sign": {"agree": 2, "disagree": 0}, "on_each_pair's_order": {"agree": 0, "disagree": 0, "too_close_to_tell": 1}}, "HSE06 against r²SCAN": {"on_each_member's_sign": {"agree": 2, "disagree": 0}, "on_each_pair's_order": {"agree": 0, "disagree": 0, "too_close_to_tell": 1}, "mean_difference": 0.055, "mean_absolute_difference_as_percent_of_the_mean_size": 0.1, "mean_absolute_difference_in_changes_between_members_as_percent_of_their_mean_size": 9.1}, "PBEsol against r²SCAN": {"on_each_member's_sign": {"agree": 2, "disagree": 0}, "on_each_pair's_order": {"agree": 1, "disagree": 0}, "mean_difference": -0.07, "mean_absolute_difference_as_percent_of_the_mean_size": 0.1, "mean_absolute_difference_in_changes_between_members_as_percent_of_their_mean_size": 0.0}}}, {"quantity": "shift from free SiMe2(NMe2)2's Si bonded to 2 N and 2 C, in eV", "methods_and_checks": ["Plane-wave PAW DFT in VASP 6.6.1, as the difference of total energies with and without a core hole, corrected on a surface for the hole's periodic images. Each functional takes the same structure, which r²SCAN+rVV10 in our DFT code relaxed, mostly from a learned potential's proposal. Each element's binding energies are tied to one measured line, so the functionals' agreement on their size shows little, and it's their changes between members that test them. The runs have a frozen core, and on our test molecules r²SCAN's 2p shifts of Al, Si, P and S were on average 6 to 7% larger than all-electron PySCF's, by up to 0.6 eV, and some metals' were off by as large a share or more. A small shift whose initial- and final-state parts nearly cancel can be off by a larger one. A member with unlike atoms of an element gives the sort that its note names. Unless the quantity names an element, that atom can be of another element from one member to the next, as the one that binds comes first. Outside metals each face has its own zero, its vacuum level, so a change of binding energy between faces includes that of their potentials, and spectra wouldn't show it as it stands. Members can differ in their site and coverage, and their own records have the known errors."], "members": [{"member": "bare monoclinic HfO₂(001)", "note": "2p3/2 of Si in SiMe2(NMe2)2, bonded to 2 N and 2 C; counted from free SiMe2(NMe2)2's Si bonded to 2 N and 2 C; its sort is unchecked against measurements", "r²SCAN": 0.84, "HSE06": 0.86, "PBEsol": 0.8}, {"member": "fluorinated monoclinic HfO₂(001), with 7.6 bridging F per nm²", "note": "2p3/2 of Si in SiMe2(NMe2)2, bonded to 2 N and 2 C; counted from free SiMe2(NMe2)2's Si bonded to 2 N and 2 C; its sort is unchecked against measurements", "r²SCAN": 0.73, "HSE06": 0.76, "PBEsol": 0.7}], "agreement": {"margin": 0.1, "all methods": {"on_each_member's_sign": {"agree": 2, "disagree": 0}, "on_each_pair's_order": {"agree": 0, "disagree": 0, "too_close_to_tell": 1}}, "HSE06 against r²SCAN": {"on_each_member's_sign": {"agree": 2, "disagree": 0}, "on_each_pair's_order": {"agree": 0, "disagree": 0, "too_close_to_tell": 1}, "mean_difference": 0.025, "mean_absolute_difference_as_percent_of_the_mean_size": 3.2, "mean_absolute_difference_in_changes_between_members_as_percent_of_their_mean_size": 9.1}, "PBEsol against r²SCAN": {"on_each_member's_sign": {"agree": 2, "disagree": 0}, "on_each_pair's_order": {"agree": 0, "disagree": 0, "too_close_to_tell": 1}, "mean_difference": -0.035, "mean_absolute_difference_as_percent_of_the_mean_size": 4.5, "mean_absolute_difference_in_changes_between_members_as_percent_of_their_mean_size": 9.1}}}, {"quantity": "N 1s binding energy from the clean face's vacuum level, in eV", "methods_and_checks": ["Plane-wave PAW DFT in VASP 6.6.1, as the difference of total energies with and without a core hole, corrected on a surface for the hole's periodic images. Each functional takes the same structure, which r²SCAN+rVV10 in our DFT code relaxed, mostly from a learned potential's proposal. Each element's binding energies are tied to one measured line, so the functionals' agreement on their size shows little, and it's their changes between members that test them. The runs have a frozen core, and on our test molecules r²SCAN's 2p shifts of Al, Si, P and S were on average 6 to 7% larger than all-electron PySCF's, by up to 0.6 eV, and some metals' were off by as large a share or more. A small shift whose initial- and final-state parts nearly cancel can be off by a larger one. A member with unlike atoms of an element gives the sort that its note names. Unless the quantity names an element, that atom can be of another element from one member to the next, as the one that binds comes first. Outside metals each face has its own zero, its vacuum level, so a change of binding energy between faces includes that of their potentials, and spectra wouldn't show it as it stands. Members can differ in their site and coverage, and their own records have the known errors."], "members": [{"member": "bare monoclinic HfO₂(001)", "note": "1s of N in SiMe2(NMe2)2, bonded to 2 C and Si, and to Hf of the surface; its sort is unchecked against measurements", "r²SCAN": 404.98, "HSE06": 405.1, "PBEsol": 405.07}, {"member": "fluorinated monoclinic HfO₂(001), with 7.6 bridging F per nm²", "note": "1s of N in SiMe2(NMe2)2, bonded to 2 C and Si, and to Hf of the surface; its sort is unchecked against measurements", "r²SCAN": 404.62, "HSE06": 404.7, "PBEsol": 404.71}], "agreement": {"margin": 0.1, "all methods": {"on_each_member's_sign": {"agree": 2, "disagree": 0}, "on_each_pair's_order": {"agree": 1, "disagree": 0}}, "HSE06 against r²SCAN": {"on_each_member's_sign": {"agree": 2, "disagree": 0}, "on_each_pair's_order": {"agree": 1, "disagree": 0}, "mean_difference": 0.1, "mean_absolute_difference_as_percent_of_the_mean_size": 0.0, "mean_absolute_difference_in_changes_between_members_as_percent_of_their_mean_size": 11.1}, "PBEsol against r²SCAN": {"on_each_member's_sign": {"agree": 2, "disagree": 0}, "on_each_pair's_order": {"agree": 1, "disagree": 0}, "mean_difference": 0.09, "mean_absolute_difference_as_percent_of_the_mean_size": 0.0, "mean_absolute_difference_in_changes_between_members_as_percent_of_their_mean_size": 0.0}}}, {"quantity": "shift from free SiMe2(NMe2)2's N bonded to 2 C and Si, in eV", "methods_and_checks": ["Plane-wave PAW DFT in VASP 6.6.1, as the difference of total energies with and without a core hole, corrected on a surface for the hole's periodic images. Each functional takes the same structure, which r²SCAN+rVV10 in our DFT code relaxed, mostly from a learned potential's proposal. Each element's binding energies are tied to one measured line, so the functionals' agreement on their size shows little, and it's their changes between members that test them. The runs have a frozen core, and on our test molecules r²SCAN's 2p shifts of Al, Si, P and S were on average 6 to 7% larger than all-electron PySCF's, by up to 0.6 eV, and some metals' were off by as large a share or more. A small shift whose initial- and final-state parts nearly cancel can be off by a larger one. A member with unlike atoms of an element gives the sort that its note names. Unless the quantity names an element, that atom can be of another element from one member to the next, as the one that binds comes first. Outside metals each face has its own zero, its vacuum level, so a change of binding energy between faces includes that of their potentials, and spectra wouldn't show it as it stands. Members can differ in their site and coverage, and their own records have the known errors."], "members": [{"member": "bare monoclinic HfO₂(001)", "note": "1s of N in SiMe2(NMe2)2, bonded to 2 C and Si, and to Hf of the surface; counted from free SiMe2(NMe2)2's N bonded to 2 C and Si; its sort is unchecked against measurements", "r²SCAN": 1.33, "HSE06": 1.42, "PBEsol": 1.26}, {"member": "fluorinated monoclinic HfO₂(001), with 7.6 bridging F per nm²", "note": "1s of N in SiMe2(NMe2)2, bonded to 2 C and Si, and to Hf of the surface; counted from free SiMe2(NMe2)2's N bonded to 2 C and Si; its sort is unchecked against measurements", "r²SCAN": 0.96, "HSE06": 1.02, "PBEsol": 0.9}], "agreement": {"margin": 0.1, "all methods": {"on_each_member's_sign": {"agree": 2, "disagree": 0}, "on_each_pair's_order": {"agree": 1, "disagree": 0}}, "HSE06 against r²SCAN": {"on_each_member's_sign": {"agree": 2, "disagree": 0}, "on_each_pair's_order": {"agree": 1, "disagree": 0}, "mean_difference": 0.075, "mean_absolute_difference_as_percent_of_the_mean_size": 6.6, "mean_absolute_difference_in_changes_between_members_as_percent_of_their_mean_size": 8.1}, "PBEsol against r²SCAN": {"on_each_member's_sign": {"agree": 2, "disagree": 0}, "on_each_pair's_order": {"agree": 1, "disagree": 0}, "mean_difference": -0.065, "mean_absolute_difference_as_percent_of_the_mean_size": 5.7, "mean_absolute_difference_in_changes_between_members_as_percent_of_their_mean_size": 2.7}}}, {"quantity": "C 1s binding energy from the clean face's vacuum level, in eV", "methods_and_checks": ["Plane-wave PAW DFT in VASP 6.6.1, as the difference of total energies with and without a core hole, corrected on a surface for the hole's periodic images. Each functional takes the same structure, which r²SCAN+rVV10 in our DFT code relaxed, mostly from a learned potential's proposal. Each element's binding energies are tied to one measured line, so the functionals' agreement on their size shows little, and it's their changes between members that test them. The runs have a frozen core, and on our test molecules r²SCAN's 2p shifts of Al, Si, P and S were on average 6 to 7% larger than all-electron PySCF's, by up to 0.6 eV, and some metals' were off by as large a share or more. A small shift whose initial- and final-state parts nearly cancel can be off by a larger one. A member with unlike atoms of an element gives the sort that its note names. Unless the quantity names an element, that atom can be of another element from one member to the next, as the one that binds comes first. Outside metals each face has its own zero, its vacuum level, so a change of binding energy between faces includes that of their potentials, and spectra wouldn't show it as it stands. Members can differ in their site and coverage, and their own records have the known errors."], "members": [{"member": "bare monoclinic HfO₂(001)", "note": "1s of C in SiMe2(NMe2)2, bonded to 3 H and N; the mean of 2 at 291.26 and 2 at 291.26 in r²SCAN; its sort is unchecked against measurements", "r²SCAN": 291.26, "HSE06": 291.29, "PBEsol": 291.2}, {"member": "fluorinated monoclinic HfO₂(001), with 7.6 bridging F per nm²", "note": "1s of C in SiMe2(NMe2)2, bonded to 3 H and N; its sort is unchecked against measurements", "r²SCAN": 291.31, "HSE06": 291.34, "PBEsol": 291.24}], "agreement": {"margin": 0.1, "all methods": {"on_each_member's_sign": {"agree": 2, "disagree": 0}, "on_each_pair's_order": {"agree": 0, "disagree": 0, "too_close_to_tell": 1}}, "HSE06 against r²SCAN": {"on_each_member's_sign": {"agree": 2, "disagree": 0}, "on_each_pair's_order": {"agree": 0, "disagree": 0, "too_close_to_tell": 1}, "mean_difference": 0.03, "mean_absolute_difference_as_percent_of_the_mean_size": 0.0, "mean_absolute_difference_in_changes_between_members_as_percent_of_their_mean_size": null}, "PBEsol against r²SCAN": {"on_each_member's_sign": {"agree": 2, "disagree": 0}, "on_each_pair's_order": {"agree": 0, "disagree": 0, "too_close_to_tell": 1}, "mean_difference": -0.065, "mean_absolute_difference_as_percent_of_the_mean_size": 0.0, "mean_absolute_difference_in_changes_between_members_as_percent_of_their_mean_size": null}}}, {"quantity": "shift from free SiMe2(NMe2)2's C bonded to 3 H and N, in eV", "methods_and_checks": ["Plane-wave PAW DFT in VASP 6.6.1, as the difference of total energies with and without a core hole, corrected on a surface for the hole's periodic images. Each functional takes the same structure, which r²SCAN+rVV10 in our DFT code relaxed, mostly from a learned potential's proposal. Each element's binding energies are tied to one measured line, so the functionals' agreement on their size shows little, and it's their changes between members that test them. The runs have a frozen core, and on our test molecules r²SCAN's 2p shifts of Al, Si, P and S were on average 6 to 7% larger than all-electron PySCF's, by up to 0.6 eV, and some metals' were off by as large a share or more. A small shift whose initial- and final-state parts nearly cancel can be off by a larger one. A member with unlike atoms of an element gives the sort that its note names. Unless the quantity names an element, that atom can be of another element from one member to the next, as the one that binds comes first. Outside metals each face has its own zero, its vacuum level, so a change of binding energy between faces includes that of their potentials, and spectra wouldn't show it as it stands. Members can differ in their site and coverage, and their own records have the known errors."], "members": [{"member": "bare monoclinic HfO₂(001)", "note": "1s of C in SiMe2(NMe2)2, bonded to 3 H and N; the mean of 2 at 0.23 and 2 at 0.23 in r²SCAN; counted from free SiMe2(NMe2)2's C bonded to 3 H and N; its sort is unchecked against measurements", "r²SCAN": 0.23, "HSE06": 0.24, "PBEsol": 0.18}, {"member": "fluorinated monoclinic HfO₂(001), with 7.6 bridging F per nm²", "note": "1s of C in SiMe2(NMe2)2, bonded to 3 H and N; counted from free SiMe2(NMe2)2's C bonded to 3 H and N; its sort is unchecked against measurements", "r²SCAN": 0.27, "HSE06": 0.29, "PBEsol": 0.23}], "agreement": {"margin": 0.1, "all methods": {"on_each_member's_sign": {"agree": 2, "disagree": 0}, "on_each_pair's_order": {"agree": 0, "disagree": 0, "too_close_to_tell": 1}}, "HSE06 against r²SCAN": {"on_each_member's_sign": {"agree": 2, "disagree": 0}, "on_each_pair's_order": {"agree": 0, "disagree": 0, "too_close_to_tell": 1}, "mean_difference": 0.015, "mean_absolute_difference_as_percent_of_the_mean_size": 6.0, "mean_absolute_difference_in_changes_between_members_as_percent_of_their_mean_size": null}, "PBEsol against r²SCAN": {"on_each_member's_sign": {"agree": 2, "disagree": 0}, "on_each_pair's_order": {"agree": 0, "disagree": 0, "too_close_to_tell": 1}, "mean_difference": -0.045, "mean_absolute_difference_as_percent_of_the_mean_size": 18.0, "mean_absolute_difference_in_changes_between_members_as_percent_of_their_mean_size": null}}}, {"quantity": "shift from free SiMe2(NMe2)2's C bonded to 3 H and Si, in eV", "methods_and_checks": ["Plane-wave PAW DFT in VASP 6.6.1, as the difference of total energies with and without a core hole, corrected on a surface for the hole's periodic images. Each functional takes the same structure, which r²SCAN+rVV10 in our DFT code relaxed, mostly from a learned potential's proposal. Each element's binding energies are tied to one measured line, so the functionals' agreement on their size shows little, and it's their changes between members that test them. The runs have a frozen core, and on our test molecules r²SCAN's 2p shifts of Al, Si, P and S were on average 6 to 7% larger than all-electron PySCF's, by up to 0.6 eV, and some metals' were off by as large a share or more. A small shift whose initial- and final-state parts nearly cancel can be off by a larger one. A member with unlike atoms of an element gives the sort that its note names. Unless the quantity names an element, that atom can be of another element from one member to the next, as the one that binds comes first. Outside metals each face has its own zero, its vacuum level, so a change of binding energy between faces includes that of their potentials, and spectra wouldn't show it as it stands. Members can differ in their site and coverage, and their own records have the known errors."], "members": [{"member": "bare monoclinic HfO₂(001)", "note": "1s of C in SiMe2(NMe2)2, bonded to 3 H and Si; counted from free SiMe2(NMe2)2's C bonded to 3 H and Si; its sort is unchecked against measurements", "r²SCAN": 0.41, "HSE06": 0.42, "PBEsol": 0.39}, {"member": "fluorinated monoclinic HfO₂(001), with 7.6 bridging F per nm²", "note": "1s of C in SiMe2(NMe2)2, bonded to 3 H and Si; counted from free SiMe2(NMe2)2's C bonded to 3 H and Si; its sort is unchecked against measurements", "r²SCAN": 0.35, "HSE06": 0.37, "PBEsol": 0.32}], "agreement": {"margin": 0.1, "all methods": {"on_each_member's_sign": {"agree": 2, "disagree": 0}, "on_each_pair's_order": {"agree": 0, "disagree": 0, "too_close_to_tell": 1}}, "HSE06 against r²SCAN": {"on_each_member's_sign": {"agree": 2, "disagree": 0}, "on_each_pair's_order": {"agree": 0, "disagree": 0, "too_close_to_tell": 1}, "mean_difference": 0.015, "mean_absolute_difference_as_percent_of_the_mean_size": 3.9, "mean_absolute_difference_in_changes_between_members_as_percent_of_their_mean_size": null}, "PBEsol against r²SCAN": {"on_each_member's_sign": {"agree": 2, "disagree": 0}, "on_each_pair's_order": {"agree": 0, "disagree": 0, "too_close_to_tell": 1}, "mean_difference": -0.025, "mean_absolute_difference_as_percent_of_the_mean_size": 6.6, "mean_absolute_difference_in_changes_between_members_as_percent_of_their_mean_size": null}}}, {"quantity": "shift from the substrate's own line, of a surface atom that the species has changed, in eV", "methods_and_checks": ["Plane-wave PAW DFT in VASP 6.6.1, as the difference of total energies with and without a core hole, corrected on a surface for the hole's periodic images. Each functional takes the same structure, which r²SCAN+rVV10 in our DFT code relaxed, mostly from a learned potential's proposal. Each element's binding energies are tied to one measured line, so the functionals' agreement on their size shows little, and it's their changes between members that test them. The runs have a frozen core, and on our test molecules r²SCAN's 2p shifts of Al, Si, P and S were on average 6 to 7% larger than all-electron PySCF's, by up to 0.6 eV, and some metals' were off by as large a share or more. A small shift whose initial- and final-state parts nearly cancel can be off by a larger one. A member with unlike atoms of an element gives the sort that its note names. Unless the quantity names an element, that atom can be of another element from one member to the next, as the one that binds comes first. Outside metals each face has its own zero, its vacuum level, so a change of binding energy between faces includes that of their potentials, and spectra wouldn't show it as it stands. Members can differ in their site and coverage, and their own records have the known errors."], "members": [{"member": "bare monoclinic HfO₂(001)", "note": "4f7/2 of surface Hf bonded to 4 O, and to N of the species; its sort is unchecked against measurements", "r²SCAN": 0.14, "HSE06": 0.16, "PBEsol": 0.15}, {"member": "fluorinated monoclinic HfO₂(001), with 7.6 bridging F per nm²", "note": "4f7/2 of surface Hf bonded to 4 O and 2 F, and to N of the species; its sort is unchecked against measurements", "r²SCAN": 0.09, "HSE06": 0.12, "PBEsol": 0.09}], "agreement": {"margin": 0.1, "all methods": {"on_each_member's_sign": {"agree": 1, "disagree": 0, "too_close_to_tell": 1}, "on_each_pair's_order": {"agree": 0, "disagree": 0, "too_close_to_tell": 1}}, "HSE06 against r²SCAN": {"on_each_member's_sign": {"agree": 1, "disagree": 0, "too_close_to_tell": 1}, "on_each_pair's_order": {"agree": 0, "disagree": 0, "too_close_to_tell": 1}, "mean_difference": 0.025, "mean_absolute_difference_as_percent_of_the_mean_size": 21.7, "mean_absolute_difference_in_changes_between_members_as_percent_of_their_mean_size": null}, "PBEsol against r²SCAN": {"on_each_member's_sign": {"agree": 1, "disagree": 0, "too_close_to_tell": 1}, "on_each_pair's_order": {"agree": 0, "disagree": 0, "too_close_to_tell": 1}, "mean_difference": 0.005, "mean_absolute_difference_as_percent_of_the_mean_size": 4.3, "mean_absolute_difference_in_changes_between_members_as_percent_of_their_mean_size": null}}}]}